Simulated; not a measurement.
{"material": "amorphous Ge₂₁As₉Se₇₀", "nominal_atomic_percent": {"As": 9.0, "Ge": 21.0, "Se": 70.0}, "how_its_cells_were_made": "A learned potential (a NEP) cooled 6 melts of about 100 atoms (starting temperature 1200 K) at 0.7 K/ps, under 0.3 GPa, and another, PET-MAD, annealed them. VASP, in r²SCAN+rVV10 without spin, then relaxed each glass's atoms and volume at 0 K. The melts were cooled under a load, which was chosen to bring six trial glasses near their measured densities. So fast a quench leaves more disorder than a real glass has, and the composition may really crystallise or unmix.", "cells": 6, "density": {"method": "The volume that VASP's r²SCAN+rVV10 gave after the learned potential's quench.", "known_error": "It was about 4% under the measured density in 32 chalcogenide glasses and films.", "g_per_cm3": 4.15}, "thermal_conductivity": {"method": "Calculated by the harmonic theory of Allen and Feldman, in r²SCAN+rVV10 without spin, by our plane-wave PAW DFT code. That relaxed each cell's atoms again at its volume, to 0.003 eV/Å, and found its force constants by perturbation theory, at 300 eV and Γ. They were interpolated to 4×4×4 wavevectors, with the long-ranged forces of the Born charges. A mode's diffusivity sums its couplings to the others by the heat flux, and we gave that sum's delta function a Gaussian's standard deviation of 0.38 to 0.4 meV, which is four spacings of the lower half of the modes. The modes have Bose–Einstein statistics, and the structure is frozen at every temperature. Anharmonicity, the long free paths of sound waves, any electrons' heat and a film's interfaces are left out.", "known_error": "It usually reads low, and it failed its check on changes. For about 35 chalcogenide glasses and films at room temperature, it gave a median of about 0.75 of the measured value, and 0.6 to 1.15 for eight in ten. Most bulk selenides read about 0.7, as did Ge₂Sb₂Te₅, the best-measured film, while one laboratory's films and two Te-rich glasses mostly read high. It followed the changes among bulk Ge–Ga–Se glasses, but among like tellurides it did worse than assuming none. Other temperatures are unchecked, and many such glasses soften or crystallise below 600 K.", "numerical_tests": "In tests on about ten chalcogenide cells, another k-point moved the value at 300 K by up to 4%, and the recommended 500 eV by about 1% at most. Leaving out the Born charges' forces lowered it by 2 to 6%. VASP's force constants, with our own sum, gave 7% more in one cell. Twice the atoms moved GeSe₂'s by −1 ± 3%.", "at_300_k_w_per_m_k": 0.144, "its_standard_error_over_the_cells": 0.003, "by_cell_at_300_k_w_per_m_k": {"1": 0.135, "2": 0.139, "3": 0.156, "4": 0.15, "5": 0.144, "6": 0.14}, "thermal_diffusivity_at_300_k_mm2_per_s": 0.114, "by_temperature_w_per_m_k": {"100 K": 0.128, "150 K": 0.137, "200 K": 0.14, "250 K": 0.143, "300 K": 0.144, "400 K": 0.145, "500 K": 0.146, "600 K": 0.146}}, "minimum_thermal_conductivity": {"method": "Cahill and Pohl's formula, for comparison, with the speeds of sound from Voigt's averages of VASP's r²SCAN+rVV10 elastic constants. For those a learned potential proposed how the ions follow a strain.", "known_error": "It reads high. For about 35 chalcogenides, the value at 300 K was a median 1.3 times the measured one, and 1.1 to 2.1 for eight in ten. Such cells' Young's moduli average about 14% under the measured ones, so the speeds are probably a little low.", "longitudinal_and_transverse_speeds_km_per_s": [2.07, 1.11], "at_300_k_w_per_m_k": 0.24, "at_high_temperature_w_per_m_k": 0.24}, "thermodynamics": {"method": "Our harmonic sums over the same r²SCAN+rVV10 modes of our DFT code, at constant volume.", "known_error": "They weren't checked against measurements. They leave out anharmonicity, expansion, the glass transition and the configurational entropy.", "heat_capacity_j_per_g_k": {"100 K": 0.218, "150 K": 0.262, "200 K": 0.285, "250 K": 0.297, "300 K": 0.304, "400 K": 0.312, "500 K": 0.316, "600 K": 0.318}, "vibrational_entropy_at_300_k_j_per_k_and_mole_of_atoms": 40.6, "zero_point_energy_mev_per_atom": 28.0}, "vibrations": {"method": "Our sums over the same harmonic r²SCAN+rVV10 modes and Allen–Feldman diffusivities of our DFT code, with the cells pooled. A participation ratio is 1 where all atoms share a mode's energy equally.", "known_error": "They weren't checked against measurements. In four cells of various glasses, VASP's wavenumbers agreed within about 5 cm⁻¹ (root mean square). So small a cell describes the lowest band poorly, and overstates a localised mode's participation ratio.", "columns": ["per cent of the modes", "their mean diffusivity in mm²/s", "per cent of the conductivity at 300 K", "their mean participation ratio at Γ", "per cent of the infrared intensity at Γ, by the Born charges of every cell"], "by_wavenumber_per_cm": {"0 to 20": [3.1, 0.416, 11.9, 0.42, 0.1], "20 to 40": [8.3, 0.293, 22.7, 0.47, 0.5], "40 to 60": [9.7, 0.204, 18.4, 0.46, 0.8], "60 to 80": [10.6, 0.159, 15.5, 0.44, 1.5], "80 to 100": [10.3, 0.126, 12.0, 0.45, 2.4], "100 to 120": [8.7, 0.088, 7.0, 0.41, 2.5], "120 to 140": [5.4, 0.052, 2.6, 0.29, 1.2], "140 to 160": [2.0, 0.02, 0.3, 0.16, 0.5], "160 to 180": [0.2, 0.005, 0.0, 0.06, 0.5], "180 to 200": [4.4, 0.015, 0.6, 0.11, 4.7], "200 to 220": [4.4, 0.014, 0.5, 0.1, 7.9], "220 to 240": [4.9, 0.017, 0.7, 0.1, 15.6], "240 to 260": [7.5, 0.036, 2.2, 0.18, 24.6], "260 to 280": [8.8, 0.037, 2.7, 0.2, 17.3], "280 to 300": [6.5, 0.037, 1.9, 0.17, 10.9], "300 to 320": [4.7, 0.025, 0.9, 0.12, 8.5], "320 to 340": [0.4, 0.005, 0.0, 0.05, 0.6]}}, "dielectric_response": {"method": "Perturbation theory in r²SCAN+rVV10 by our DFT code, on one shifted k-point, with the ions' part from the harmonic modes at Γ. One soft mode can dominate that part in a cell, so these are medians over every cell.", "known_error": "These weren't checked against measurements, and defect levels in a quenched cell's gap can inflate them. In 99 chalcogenide cells the electronic constant was a median 6% above that of a method in VASP, and the static one 9%.", "electronic_dielectric_constant": 6.43, "static_dielectric_constant": 8.89, "mean_born_charges_e": {"As": 1.63, "Ge": 2.4, "Se": -0.94}}, "run_times": ["r²SCAN+rVV10 relaxation, perturbation theory with a field and Allen–Feldman sums in our DFT code, 6 runs (98 to 102 atoms): 974 to 2,785 s each on 16 vCPUs (AMD EPYC)."]}